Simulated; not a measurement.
{"formula": "MgGaCrO4", "space_group": "P4_122", "property": "band gap and magnetic moments under pressure", "method": {"name": "r²SCAN+U (U = 1 eV on Cr), from cells of slightly less and more volume with the shape and atoms relaxed, at 0 K", "program": "dft", "known_error": "In our tests of r²SCAN on nine mostly stiff crystals without moments, the gap's dE/d ln V was on average 1.0 eV from the measured one and its dE/dP 7 meV per GPa, though a soft crystal's error per GPa can be many times that, and those tests say nothing of a magnet's slopes."}, "notes": ["The remaining notes are on the crystal's structure and ground state.", "In our tests on oxides, the gap in r²SCAN with a U missed measured ones by 0.5 eV on average, and was about as often too wide as too narrow.", "r²SCAN+U can choose the wrong magnetic order, or give one to a crystal that really has none."], "structure": {"cell": {"a": 5.855, "c": 8.26}, "sites": [["Mg", "4a", 0, 0.2472, 0], ["Ga", "4c", 0.2501, 0.2501, 0.375], ["Cr", "4b", 0.5, 0.2489, 0], ["O", "8d", 0.0127, 0.2578, 0.7511], ["O", "8d", 0.2566, 0.4898, 0.9912]], "relaxed_in": "r²SCAN+U (U = 1 eV on Cr)", "starting_structure": "a calculated one from the Open Quantum Materials Database"}, "values": {"gap_slope_with_pressure_meV_per_GPa": 18.6, "gap_slope_with_log_volume_eV": -3.71, "least_direct_gap_slope_with_log_volume_eV": -3.94, "log_moment_slope_with_log_volume": 0.17, "hydrostatic_bulk_modulus_GPa": 199}, "ground_state": {"method": "r²SCAN+U", "program": "dft", "energy_above_hull_meV_per_atom": 0, "band_gap_eV": 3.47, "magnetic_order": "antiferromagnetic"}, "notes_on_the_results": {"notes": ["With 2% less and more volume (steps of 0.02 in ln V), and the shape and atoms relaxed, in the same magnetic order, the pressure changes by +4.15 and −3.82 GPa, which is a bulk modulus of 199 GPa. Each 1% of volume changes a by 0.33% and c by 0.33%.", "The r²SCAN+U gap changes by +72 meV when squeezed and by −76 meV when stretched, so dE/d ln V is −3.71 eV and dE/dP is 18.6 meV per GPa.", "The least direct gap changes by +77 meV when squeezed and by −81 meV when stretched, so its dE/d ln V is −3.94 eV and its dE/dP is 19.8 meV per GPa.", "The integral of the spin density's size, which is 0.45 μB per atom, changes by −0.34% when squeezed and by +0.35% when stretched, so d ln m/d ln V is 0.17."]}, "run_times": {"this_property": ["r²SCAN+U relaxation in a fixed cell, 5 runs (56 atoms, 5×5×5 k-mesh, spin-polarised): from 59 s (2 steps) to 1.8 min (4 steps) on 16 vCPUs (AMD EPYC), summing to 6.9 min.", "r²SCAN+U single point with band energies, 3 runs (56 atoms, 5×5×5 k-mesh, bands at 27 k-points, spin-polarised): 59 to 89 s each on 16 vCPUs (AMD EPYC), summing to 3.6 min.", "Together these used 2.8 vCPU-hours."]}}